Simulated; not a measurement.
{"formula": "PtS", "space_group": "P4_2/m", "property": "Seebeck coefficient against doping and temperature", "of": {"carriers": "holes"}, "method": {"name": "Boltzmann equation at a constant relaxation time, on r²SCAN's bands with spin–orbit coupling", "program": "The DFT code and BoltzTraP2 26.3.1", "known_error": "In our tests on 18 doped crystals with gaps under 1 eV in r²SCAN, it missed 76 measured coefficients by 24 μV/K in the median, and nine in ten by under 100."}, "notes": ["BoltzTraP2 interpolated the bands from 359 k-points that symmetry leaves distinct, and misses further points near the edges by about 1 meV.", "The undoped values hang on the gap, and the coefficient above all on the assumption that electrons and holes have the same relaxation time. At 300 K they hold only for a perfect crystal, since a real one's defects can outnumber so few carriers.", "Each mass is that of one parabolic band with as many holes and the same conductivity or Seebeck coefficient. Those are of the holes alone, and count the undoped crystal's own among them.", "The values without an axis are for grains of all orientations side by side.", "While one sign of carrier conducts, the coefficient depends on how the relaxation time changes with energy, and not on its length. The second set of values has scattering in proportion to the density of states, which in doped crystals missed measurements by more, nearly always falling short, and sometimes had the wrong sign.", "Doping only moves the Fermi level in the static crystal's bands, which is crude at 10²¹ per cm³. Phonon drag and polarons are left out, and whether the crystal can be so doped or so heated isn't calculated.", "The remaining notes are on the crystal's structure and ground state.", "A real form can lie above another if it is made at high pressure or temperature. DFT can also misrank two forms, as r²SCAN puts rutile above anatase, and hcp Co above bcc."], "caution": "Some of these results are doubtful; see the notes after them.", "structure": {"cell": {"a": 6.45, "c": 6.616}, "sites": [["Pt", "2c", 0, 0.5, 0], ["Pt", "2e", 0, 0, 0.25], ["Pt", "4j", 0.4709, 0.2556, 0], ["S", "8k", 0.1937, 0.3072, 0.2269]], "relaxed_in": "r²SCAN", "starting_structure": "a calculated one from the Materials Project"}, "values": {"net_doping_per_cm3": [1e+18, 1e+19, 1e+20, 1e+21], "seebeck_coefficient_microvolt_per_K": {"300 K": [675, 480, 297, 132], "600 K": [-29, 385, 379, 190], "900 K": [-71, -10, 317, 215]}, "seebeck_coefficient_with_scattering_by_density_of_states_microvolt_per_K": {"300 K": [478, 288, 126, 86], "600 K": [-361, -172, 270, 164], "900 K": [-249, -250, -54, 197]}, "seebeck_coefficient_by_axis_microvolt_per_K": {"a": {"300 K": [679, 483, 297, 124], "600 K": [-2, 392, 368, 177], "900 K": [-58, 3, 312, 202]}, "c": {"300 K": [648, 456, 296, 202], "600 K": [-134, 346, 439, 252], "900 K": [-113, -52, 337, 259]}}, "conductivity_over_relaxation_time_1e18_per_ohm_m_s": {"300 K": [0.021, 0.21, 2.1, 18], "600 K": [0.18, 0.24, 1.8, 17], "900 K": [1.2, 1.2, 1.9, 16]}, "conductivity_over_relaxation_time_by_axis_1e18_per_ohm_m_s": {"a": {"300 K": [0.028, 0.28, 2.8, 24], "600 K": [0.21, 0.3, 2.3, 21], "900 K": [1.4, 1.4, 2.3, 19]}, "c": {"300 K": [0.0075, 0.073, 0.64, 5.6], "600 K": [0.11, 0.12, 0.8, 8.8], "900 K": [0.87, 0.81, 1.2, 10]}}, "undoped_seebeck_coefficient_microvolt_per_K": {"300 K": -136, "600 K": -94, "900 K": -77}, "undoped_seebeck_coefficient_with_scattering_by_density_of_states_microvolt_per_K": {"300 K": -560, "600 K": -363, "900 K": -249}, "undoped_seebeck_coefficient_by_axis_microvolt_per_K": {"a": {"300 K": -79, "600 K": -68, "900 K": -65}, "c": {"300 K": -394, "600 K": -190, "900 K": -119}}, "undoped_conductivity_over_relaxation_time_1e18_per_ohm_m_s": {"300 K": 0.0011, "600 K": 0.19, "900 K": 1.3}, "undoped_conductivity_over_relaxation_time_by_axis_1e18_per_ohm_m_s": {"a": {"300 K": 0.0014, "600 K": 0.22, "900 K": 1.4}, "c": {"300 K": 0.0006, "600 K": 0.12, "900 K": 0.88}}, "undoped_carriers_of_each_sign_per_cm3": {"300 K": 1.9e+16, "600 K": 3.3e+18, "900 K": 2.3e+19}, "fermi_level_below_the_valence_band_top_eV": {"300 K": [-0.11, -0.05, 0.01, 0.1], "600 K": [-0.24, -0.19, -0.07, 0.07], "900 K": [-0.28, -0.27, -0.17, 0.03]}, "conductivity_mass_in_electron_masses": {"300 K": [1.3, 1.3, 1.4, 1.6], "600 K": [1.6, 1.6, 1.6, 1.7], "900 K": [1.7, 1.7, 1.7, 1.8]}, "seebeck_mass_in_electron_masses": {"300 K": [4.1, 4.2, 4.6, 5.1], "600 K": [4.5, 4.5, 4.5, 4.4], "900 K": [3.9, 3.9, 3.9, 3.7]}, "highest_power_factor_over_relaxation_time_1e10_W_per_m_K2_s": {"300 K": 32, "600 K": 61, "900 K": 73}, "doping_at_that_power_factor_per_cm3": {"300 K": 8e+20, "600 K": 1e+21, "900 K": 1e+21}, "seebeck_coefficient_at_that_power_factor_microvolt_per_K": {"300 K": 150, "600 K": 190, "900 K": 215}, "gap_of_these_bands_eV": 0.39}, "ground_state": {"method": "r²SCAN", "program": "dft", "energy_above_hull_meV_per_atom": 36, "magnetic_order": "none"}, "notes_on_the_results": {"notes": ["The undoped crystal's own electrons and holes change the coefficient by 10 μV/K or more up to 10¹⁹ per cm³ at 600 K and up to 10²⁰ at 900 K, and the second set's often at heavier doping and lower temperature too. Those values, of which some even have their sign reversed, hang on the gap, and on giving electrons and holes the same relaxation time. r²SCAN usually makes a gap too narrow. HSE06 gives these bands a gap of 1.19 eV.", "The bands have a gap of 0.39 eV, against a gap of 0.46 eV without spin–orbit coupling.", "Within 0.3 eV of their top, the valence bands have maxima at Γ (one valley), at Z (one valley, 0.05 eV lower), at X (2 valleys, 0.16 eV lower) and at Γ (one valley, 0.19 eV lower). Valleys with a barrier of under 15 meV between them count as one.", "The highest power factor is sought among the dopings of 10¹⁷ to 10²¹ per cm³ that give the coefficient the carriers' own sign, and leave the Fermi level within 0.5 eV of the gap. At 600 and 900 K it is still rising at one of those limits.", "The remaining notes are on the crystal's structure and ground state.", "The crystal lies 36 meV per atom above another structure of this formula, a measured one (COD 1011334) in space group P4_2/mmc.", "In r²SCAN, a gap as narrow as this crystal's is often half the real one, or less."]}, "run_times": {"this_property": ["r²SCAN+SOC single point with band energies, 4 runs (16 atoms, 96 k-points): from 24 s (bands at 26 k-points) to 62 s (bands at 138 k-points) on 16 vCPUs (AMD EPYC), summing to 3.2 min.", "BoltzTraP2, band interpolation and Boltzmann transport (16 atoms, 13 bands, 359 irreducible k-points): 8 s on 4 vCPUs (AMD EPYC).", "BoltzTraP2, band interpolation and search for valleys (16 atoms, 13 bands, 359 irreducible k-points): 4 s on 4 vCPUs (AMD EPYC).", "Together these used 52 vCPU-minutes."]}}